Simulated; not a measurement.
{"formula": "Ti3P", "space_group": "P4_2/n", "property": "surface energy and work function", "of": {"face": "(1 0 0)", "termination": "Ti, with P at 0.13 Å and Ti at 0.54 Å beneath it as cut"}, "method": {"name": "r²SCAN on a slab", "program": "dft", "known_error": "In our r²SCAN tests on four faces of Fe and Ni, work functions were 0.25 to 1.0 eV too low, and Fe's mean surface energy matched measurement; other magnets' are untested."}, "notes": ["The slab was started in the crystal's magnetic order, and no other was tried at the face.", "The surface stress is rough: in our test on one face of a metal, it went from 0.8 to 1.9 N/m with the mesh and the thickness.", "The moments are sizes, for each element's outermost atoms, however deep those lie. Each is within a sphere whose radius is about 0.4 of its atom's shortest bond, so a change in that bond at the face changes the value by that alone.", "The cut breaks 40.4 Ti–Ti (2.71 to 3.45 Å) and 16.2 Ti–P (2.54 to 2.59 Å) bonds per nm², for the two new faces together.", "The slab is bare and stoichiometric. A learned potential (PET-OMat) chose its cut and starting positions, from which r²SCAN relaxed it. A reconstruction may have been missed, and no other thickness was tried."], "caution": "The crystal's structure or ground state is in some doubt; see the notes after the results.", "values": {"surface_energy_J_per_m2": 2.15, "work_function_eV": 3.55, "tensile_surface_stress_averaged_over_directions_N_per_m": 1.3, "outer_atoms_move_out_from_slab_middle_A": {"Ti": -0.19}, "moment_within_spheres_of_topmost_atoms_μB": {"Ti": 0.95}, "their_moment_within_spheres_in_the_crystal_μB": {"Ti": 0.07}}, "structure": {"origin_choice": 2, "cell": {"a": 9.935, "c": 4.981}, "sites": [["Ti", "8g", 0.0338, 0.5695, 0.2393], ["Ti", "8g", 0.1103, 0.2211, 0.0317], ["Ti", "8g", 0.1425, 0.6665, 0.7141], ["P", "8g", 0.0437, 0.2082, 0.5367]], "relaxed_in": "r²SCAN", "starting_structure": "a calculated one from the Materials Project", "slab": {"atoms": 64, "thickness_A": 19.9, "surface_cell": {"a": 4.98, "b": 9.94, "gamma": 90.0}}}, "ground_state": {"method": "r²SCAN", "program": "dft", "energy_above_hull_meV_per_atom": 0, "magnetic_order": "antiferromagnetic"}, "notes_on_the_results": {"notes": ["The remaining notes are on the crystal's structure and ground state.", "Only some starts reach its moments, and DFT often gives such a metal moments that the real one lacks, so this one's may not be real."]}, "run_times": {"this_property": ["The learned potential PET-OMat, first guess at the structure, which DFT may not use (32 atoms): 12 s on 4 vCPUs (AMD EPYC).", "The learned potential PET-OMat, screening and relaxations of candidate slabs, 4 runs: from 56 s (at most 96 atoms, 1 face) to 3.1 min (at most 136 atoms, 4 faces) on 16 vCPUs (AMD EPYC), summing to 7.5 min.", "r²SCAN relaxation in a fixed cell (64 atoms, 24 k-points, spin-polarised, cell with vacuum, 5 steps): 11 s on one H100 GPU.", "r²SCAN relaxation in a fixed cell, 3 runs (spin-polarised, cell with vacuum): from 5.2 min (64 atoms, 32 k-points, 5 steps) to 14 min (96 atoms, 16 k-points, 6 steps) on 16 vCPUs (AMD EPYC), summing to 25 min.", "r²SCAN single point, 5 runs (spin-polarised): from 91 s (32 atoms, 440 k-points) to 13 min (96 atoms, 36 k-points, cell with vacuum) on 16 vCPUs (AMD EPYC), summing to 28 min.", "r²SCAN single point, 2 runs (spin-polarised): 9 s (32 atoms, 504 k-points) and 16 s (96 atoms, 36 k-points, cell with vacuum) on one H100 GPU.", "Together these used 16 vCPU-hours and 37 s of an H100.", "These runs were for 4 cuts of its faces together."]}}